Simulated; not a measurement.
{"formula": "Li2RuTeO6", "space_group": "Pnn2", "property": "electric field gradients and quadrupole couplings", "method": {"name": "r²SCAN", "program": "dft", "known_error": "In our tests on 74 crystals, none a known magnet or with a U, 83 quadrupole couplings lay typically 10% from the measured ones, but small ones can be far off, and in four salts with nearly degenerate d orbitals Fe's Mössbauer splittings were mostly 1.6 to 3 times too large."}, "notes": ["The gradients are for atoms at rest. Vzz is the tensor's principal value of largest size. A coupling is the size of eQVzz/h, for the isotope's tabulated quadrupole moment Q (Stone, IAEA, INDC(NDS)-0833, 2021). A site's number counts its element's sites in the structure's order.", "Spin–orbit coupling is left out, which can move the gradients at and beside Te. In our tests it moved some heavy elements' by next to nothing, and Bi's in Bi₂Se₃ by over half.", "The remaining notes are on the crystal's structure and ground state.", "The magnetic orders were compared without spin–orbit coupling, which is strong on Ru, and can change which is lowest.", "r²SCAN can choose the wrong magnetic order, or give one to a crystal that really has none."], "caution": "Some of these results are doubtful; see the notes after them.", "values": {"sites": {"Li1": {"Vzz_1e21_V_per_m2": -0.101, "asymmetry": 0.03, "Vzz_axis": "at 27° to its shortest bond (to O)", "isotope": "7Li", "quadrupole_coupling_size_MHz": 0.098, "highest_NQR_line_MHz": 0.049}, "Li2": {"Vzz_1e21_V_per_m2": -0.09, "asymmetry": 0.5, "Vzz_axis": "at 39° to its shortest bond (to O)", "isotope": "7Li", "quadrupole_coupling_size_MHz": 0.087, "highest_NQR_line_MHz": 0.045}, "Ru": {"Vzz_1e21_V_per_m2": 17.9, "asymmetry": 0.33, "isotope": "101Ru", "quadrupole_coupling_size_MHz": 199, "highest_NQR_line_MHz": 58.5}, "Te": {"Vzz_1e21_V_per_m2": 5.18, "asymmetry": 0.89}, "O1": {"Vzz_1e21_V_per_m2": -10.5, "asymmetry": 0.85, "isotope": "17O", "quadrupole_coupling_size_MHz": 6.52, "highest_NQR_line_MHz": 1.77}, "O2": {"Vzz_1e21_V_per_m2": 10.0, "asymmetry": 0.88, "isotope": "17O", "quadrupole_coupling_size_MHz": 6.2, "highest_NQR_line_MHz": 1.67}, "O3": {"Vzz_1e21_V_per_m2": 11.7, "asymmetry": 0.53, "isotope": "17O", "quadrupole_coupling_size_MHz": 7.26, "highest_NQR_line_MHz": 2.08}}}, "structure": {"cell": {"a": 4.838, "b": 5.17, "c": 8.36}, "sites": [["Li", "2a", 0, 0, 0], ["Li", "2b", 0, 0.5, 0.3937], ["Ru", "2a", 0, 0, 0.6018], ["Te", "2b", 0, 0.5, 0.7886], ["O", "4c", 0.204, 0.3337, 0.6131], ["O", "4c", 0.2062, 0.8232, 0.7758], ["O", "4c", 0.2458, 0.3386, 0.9423]], "relaxed_in": "r²SCAN", "starting_structure": "a calculated one from the Open Quantum Materials Database"}, "ground_state": {"method": "r²SCAN", "program": "dft", "energy_above_hull_meV_per_atom": 19, "magnetic_order": "ferromagnetic", "kind_of_order_is_decided_in_this_method": false}, "notes_on_the_results": {"notes": ["The gradients are those of the magnetic state, whose order, uneven filling of the orbitals or slight distortion can give a site a gradient or an asymmetry that the structure's symmetry forbids. Where it makes a site's atoms differ, the largest is given. Vzz runs from −10.5 to +8.0 at O1. An NQR line leaves out the hyperfine field of that order, which would split it.", "Where the asymmetry is near 1, Vzz's sign and axis say little.", "The remaining notes are on the crystal's structure and ground state.", "The magnetic order is undecided, since an order that lay near or below parallel spins in rougher runs has no final run on this structure.", "A distortion to a lower symmetry strains the crystal by up to 0.8% and shifts atoms by up to 0.06 Å, which is averaged out in the structure that is given.", "Without a U, the gap in r²SCAN of a compound with moments on an open d shell can be several times too narrow."]}, "run_times": {"this_property": ["r²SCAN single point with electric field gradients (40 atoms, 108 k-points, spin-polarised): 2.5 min on 16 vCPUs (Intel Xeon)."]}}